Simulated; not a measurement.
{"fragment": "HiPr-amd", "formula": "C8H18N2", "abbreviations": {"HiPr-amd": "N,N'-diisopropylacetamidine, C8H18N2"}, "face": "CoAl(110)", "about": "Part of a network of reactions for the thermal atomic layer deposition of CoAl on itself. The slab was cut from the crystal at rev-vdW-DF2's lattice (a = 2.839 Å), and is 6.2 Å thick, with its lowest 50% of atoms held and Al and Co outermost. It's the face that NiAl and RhAl have lowest in rev-vdW-DF2, and its surface energy is 5% above that of CoAl's own lowest, (210), at the middle of the film's range of chemical potentials. In rev-vdW-DF2's tests of this slab with Cl, CO and an adatom, a finer k-mesh than the energies' moved an energy of adsorption by up to 0.02 eV (0.8%), a wider cell (where the site was the same) by 0.006 eV (0.3%), and more held layers by 0.04 eV (1.9%), where the percentages are of those energies' mean size. The clean slab has no moment in rev-vdW-DF2, but r²SCAN+rVV10 has a magnetic state that is 41 meV an atom lower, which isn't used.", "method": "Plane-wave PAW DFT. rev-vdW-DF2 made the structures and vibrations, from starts that learned potentials proposed, and r²SCAN+rVV10, optB88-vdW and RPBE are single points on those structures. optB88-vdW is close kin to rev-vdW-DF2, so their agreement shows little, and RPBE has no dispersion, so it binds large fragments too weakly. A star marks what is adsorbed. Each fragment is alone in its cell on a clean face, where a film that grows is crowded and rough. Energies are electronic, with no zero-point energy unless they say so. The slab is Al56Co56, with its lowest 56 atoms held, in a cell of 1.60 nm² by 25 Å, with a dipole correction. Its k-mesh is 2×2 shifted for structures and 2×2 shifted for energies, which are extrapolated from a Gaussian smearing of 0.2 eV. Each energy had a search for lower electronic states. rev-vdW-DF2's also tested for a magnet, and the other methods have spin only where it found one. Free molecules and solids were relaxed in rev-vdW-DF2 too, in cells and meshes of their own, and each method has one cutoff for them and the slab. Atoms count as bonded within 1.22 times the sum of their covalent radii plus 0.1 Å, and hollows of different stacking aren't told apart. Wavenumbers are with the slab held still, so by the reduced mass the stretch of a bond to one of its atoms is too low, by up to about half where that atom is much the lighter.", "search": "The learned potential PET-MAD relaxed 112 starts, which were made by docking it at random sites. It then tried 96 changes to the lowest. Another learned potential relaxed 144 more starts. DFT relaxed 4 of the proposed structures.", "known_errors": ["Against 9 binding energies of H, O and small molecules on Ru, Rh and Ir, derived from measurements, the mean absolute error was 0.33 eV (29% of the mean size) in rev-vdW-DF2, 0.49 (43%) in r²SCAN+rVV10, 0.33 (29%) in optB88-vdW and 0.29 (25%) in RPBE. In rev-vdW-DF2, all of them were too strong. RPBE's error is mostly that of NH₃ and two alkanes, which it binds too weakly or not at all. In rev-vdW-DF2, 7 differences between them of over 0.2 eV (0.61 on average) were 25% off, and 100% had the right sign. So rev-vdW-DF2 missed our pass mark (0.2 eV and 25%, with differences under 50% off and 85% right in sign). Trends between faces are barely tested. No measured case had a halogen, a precursor or a large ligand, or was on Mo or a compound.", "A random 75 early fragments were searched again, about three times as hard and from another seed. In rev-vdW-DF2 that found a state over 0.1 eV lower (3% of a mean formation energy) in 6 of them, by at most 0.8 eV. The larger ones among them had had about 50 to 65 starts on PET-MAD, where later ones have 112."], "first_starts_that_became_something_else_on_PET-MAD": {"CH3CH(CH3)NHC(CH2)NCH(CH3)CH3* + H*": 2}, "adsorption_energy_eV": {"reaction": "HiPr-amd(g) → HiPr-amd*", "rev-vdW-DF2": -1.67, "r²SCAN+rVV10": -1.97, "optB88-vdW": -1.66, "RPBE": 0.53, "range": "2.50 eV, 172% of their mean size (0.31 eV without RPBE)", "signs": "differ, but only by RPBE's"}, "formation_energy_eV": {"reaction": "8 CH4(g) + 2 NH3(g) → HiPr-amd* + 10 H2(g)", "rev-vdW-DF2": 5.02, "r²SCAN+rVV10": 5.63, "optB88-vdW": 4.97, "RPBE": 8.78, "range": "3.81 eV, 62% of their mean size (0.66 eV without RPBE)", "signs": "agree"}, "desorption": {"about": "Whole, by detailed balance with an ideal gas, assuming that every collision sticks with no barrier, on 15 sites a nm². It may react sooner. The adsorbate's atoms vibrate harmonically on a rigid slab, with imaginary modes and those under 50 cm⁻¹ raised to that, which understates the entropy of what is loosely bound.", "°C": [200, 300, 400], "rev-vdW-DF2_zero_point_change_on_adsorbing_eV": 0.03, "free_energy_of_adsorption_at_10_Pa_eV": {"rev-vdW-DF2": [-0.03, 0.31, 0.65], "r²SCAN+rVV10": [-0.33, 0.01, 0.34], "optB88-vdW": [-0.02, 0.32, 0.65]}, "log10_rate_constant_per_s": {"rev-vdW-DF2": [3.5, 6.5, 8.6], "r²SCAN+rVV10": [0.3, 3.8, 6.3], "optB88-vdW": [3.6, 6.6, 8.7], "range": [3.3, 2.8, 2.4]}, "unbound_at_this_structure_or_too_weakly_bound_for_a_rate_in": ["RPBE"]}, "in_rev-vdW-DF2": {"bonded": "C to 1 Co; N to 1 Al and 1 Co; N to 1 Co", "bonds_to_the_slab_Å": {"C5–Co(s)": [2.07], "N6–Co(s)": [2.02], "N6–Al(s)": [2.04], "N17–Co(s)": [2.06]}, "own_bonds_Å": {"C1–C5": 1.52, "C5–N6": 1.39, "N6–C7": 1.5, "C7–C9": 1.52, "C7–C13": 1.53, "C5–N17": 1.49, "N17–C19": 1.51, "C19–C21": 1.53, "C19–C25": 1.52}, "bader_charge_e": -0.65, "bader_charges_e": {"C1": 0.02, "C5": 0.53, "N6": -1.26, "C7": 0.29, "C9": 0.01, "C13": 0.02, "N17": -0.94, "C19": 0.29, "C21": 0.02, "C25": 0.0}, "work_function_eV": {"clean": 5.01, "with_it": 3.89}, "d_band_centre_of_the_bonded_atoms_when_clean_eV": -0.72, "largest_move_of_a_slab_atom_Å": 0.3, "wavenumbers_cm-1": "54 58 80 92 101 149 170 178 210 219 240 243 257 282 288 319 324 361 368 403 408 435 494 571 604 620 723 776 831 869 889 900 909 921 927 957 981 1008 1077 1086 1107 1114 1123 1139 1149 1252 1284 1295 1304 1323 1342 1355 1358 1368 1375 1385 1405 1412 1415 1428 1430 1438 1441 1450 1461 1468 2691 2771 2915 2935 2939 2941 2948 2960 2985 2990 3003 3007 3017 3017 3028 3043 3069 3255", "poses_and_their_eV_above_it_on_the_structures_mesh": [["C to 1 Co; N to 1 Al and 1 Co; N to 1 Co", 0.0], ["C to 1 Co; N to 1 Al and 1 Co; N to 1 Co", 0.09], ["C to 1 Co; N to 1 Al and 1 Co; N to 1 Al", 0.1]], "structure_Å": "C1 0.00 0.00 2.91; H2 -0.07 0.31 3.96; H3 0.93 -0.58 2.79; H4 -0.83 -0.68 2.69; C5 0.02 1.17 1.94; N6 -1.09 1.97 1.67; C7 -2.29 2.12 2.57; H8 -3.06 2.53 1.87; C9 -2.88 0.88 3.21; H10 -2.32 0.54 4.10; H11 -3.91 1.12 3.54; H12 -2.96 0.04 2.50; C13 -2.07 3.25 3.57; H14 -1.40 2.96 4.39; H15 -1.67 4.15 3.07; H16 -3.04 3.52 4.02; N17 1.30 1.93 1.94; H18 2.04 1.23 2.10; C19 1.51 2.99 3.00; H20 0.78 3.78 2.78; C21 1.34 2.47 4.43; H22 1.56 3.28 5.13; H23 2.04 1.64 4.63; H24 0.32 2.12 4.64; C25 2.93 3.54 2.88; H26 3.08 4.36 3.60; H27 3.68 2.75 3.08; H28 3.13 3.95 1.87; Co(s) -0.80 0.77 0.08; Al(s) -0.94 3.25 0.10; Co(s) 1.45 2.34 -0.08"}, "doubts": ["Some of these results are doubtful; see the notes after them."], "notes_on_the_results": {"doubts": ["It had the program's warning on its electronic state: unconfirmed nonmagnetic state."]}, "run_times": ["a search for a fragment's poses with the learned potential PET-MAD (140 atoms): 965 s on 16 vCPUs (AMD EPYC).", "relaxations with a learned potential, and not DFT (140 atoms): 30 s on one shared H100.", "rev-vdW-DF2 relaxation of a slab, 5 runs (112 to 140 atoms): 90 to 379 s each on 16 vCPUs (AMD EPYC, Intel Xeon).", "rev-vdW-DF2 single point on a slab, with a search for lower electronic states, 3 runs (112 to 140 atoms): 39 to 4,437 s each on 16 vCPUs (AMD EPYC, Intel Xeon).", "r²SCAN+rVV10 single point on a slab, with a search for lower electronic states, 2 runs (112 to 140 atoms): 202 to 229 s each on 16 vCPUs (AMD EPYC).", "optB88-vdW single point on a slab, with a search for lower electronic states, 2 runs (112 to 140 atoms): 59 to 71 s each on 16 vCPUs (AMD EPYC).", "RPBE single point on a slab, with a search for lower electronic states, 2 runs (112 to 140 atoms): 34 to 37 s each on 16 vCPUs (AMD EPYC).", "rev-vdW-DF2 force constants of an adsorbate by finite differences in the DFT code, 5 runs (140 atoms): 706 to 1,644 s each on 16 vCPUs (AMD EPYC, Intel Xeon)."]}